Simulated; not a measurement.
{"formula": "Zr2SnSb2", "space_group": "P4/mbm", "property": "relaxed structure and formation energy", "method": {"name": "r²SCAN", "program": "dft", "known_error": "On compounds other than oxides and halides in our tests, it missed measured formation enthalpies by 0.06 eV per atom and volumes by 1.6% on average. Its competing phases and elements may have used any of our builds. Put on one zero, their energies agreed within 0.13 meV per atom in nine of ten, but about one magnetic run in fifty ended in another state."}, "notes": ["A learned potential took the relaxation's first steps, and DFT finished it. No distortion of lower symmetry was looked for, except any that an order of spins or orbitals brings, so the crystal may be unstable against one.", "The values with spin–orbit coupling rest on a further run, with no atom moved. All the others leave it out.", "The hull is built from a list of measured and predicted phases of these elements, in the same method. Most of those were relaxed by a learned potential and then loosely by DFT, which in a few left the potential's cell as it was.", "In our tests the cohesive energies of 22 transition metals missed by 0.4 eV per atom on average, and a compound carries its elements' errors in proportion.", "The states at the Fermi level are averaged over about 0.1 eV.", "The formation energy is relative to ω-Zr (lower in r²SCAN than its usual form), grey Sn and rhombohedral Sb.", "Our list of phases has no other structure of this formula, so none was compared.", "r²SCAN puts grey tin, the reference for Sn, about 0.1 eV per atom too far below white tin, the metal (against the real difference in Mehl et al., arXiv:2010.07168). So a metal's formation energy can be about 0.1 eV too high for each Sn atom, as our fit to measured intermetallics also finds, with a wide scatter. That changes its energy above the hull only where elemental Sn is a competing phase."], "values": {"formation_energy_eV_per_atom": -0.553, "energy_above_hull_meV_per_atom": 102, "cohesive_energy_eV_per_atom": 4.5, "band_gap_eV": 0.0, "states_at_fermi_level_per_eV_per_atom": 0.5, "unenhanced_sommerfeld_coefficient_mJ_per_K2_per_mol_of_atoms": 1.18, "density_g_per_cm3": 7.52, "volume_Å3_per_atom": 24.05, "magnetic_order": "none", "formation_energy_with_spin_orbit_eV_per_atom": -0.555, "band_gap_with_spin_orbit_eV": 0.0, "states_at_fermi_level_with_spin_orbit_per_eV_per_atom": 0.49, "dimensions_of_bonding": 3, "is_polar": false, "nearest_neighbours_Å": {"Zr–Sb": 2.98, "Zr–Sn": 2.99}, "neighbours": {"Zr": "6 Sb (2 at 2.98 and 4 at 3.04 Å), 2 Sn at 2.99 Å and 1 Zr at 3.30 Å", "Sn": "4 Zr at 2.99 Å and 8 Sb at 3.58 Å", "Sb": "6 Zr (2 at 2.98 and 4 at 3.04 Å), 1 Sb at 3.29 Å and 4 Sn at 3.58 Å"}, "shortest_distances_of_other_pairs_Å": {"Sn–Sn": 3.9}, "lowest_mixture_of_other_formulas": [{"formula": "ZrSb", "space_group": "Cmcm", "share_of_atoms": 0.4, "formation_energy_eV_per_atom": -0.814, "structure_is_from": "the Materials Project"}, {"formula": "Zr2SnSb3", "space_group": "Pmc2_1", "share_of_atoms": 0.4, "formation_energy_eV_per_atom": -0.606, "structure_is_from": "our own calculations"}, {"formula": "ZrSn2", "space_group": "Fddd", "share_of_atoms": 0.2, "formation_energy_eV_per_atom": -0.434, "structure_is_from": "the Materials Project"}], "energy_above_that_mixture_meV_per_atom": 102}, "structure": {"cell": {"a": 7.847, "c": 3.905}, "sites": [["Zr", "4g", 0.1487, 0.6487, 0], ["Sn", "2a", 0, 0, 0], ["Sb", "4h", 0.3518, 0.8518, 0.5]], "relaxed_in": "r²SCAN", "before_relaxation": {"source": "a calculated one from the Alexandria database", "space_group": "P4/mbm", "cell": {"a": 7.898, "c": 3.883}, "sites": [["Zr", "4g", 0.1489, 0.6489, 0], ["Sn", "2a", 0, 0, 0], ["Sb", "4h", 0.352, 0.852, 0.5]]}}, "notes_on_the_results": {"notes": ["No lower state came from starting with parallel or opposed spins."]}, "run_times": {"relaxation_and_ground_state": ["The learned potential PET-MAD, first guess at the structure, which DFT may not use (10 atoms): 15 s on 4 vCPUs (Intel Xeon).", "r²SCAN single point, 9 runs (10 atoms): from 7 s (160 k-points, light settings) to 19 s (160 k-points, spin-polarised, light settings) on 4 vCPUs (AMD EPYC), summing to 2.0 min.", "r²SCAN single point, 3 runs (20 atoms, 96 k-points, spin-polarised, light settings): 8 to 16 s each on 16 vCPUs (AMD EPYC), summing to 33 s.", "r²SCAN relaxation (10 atoms, 160 k-points, 5 steps): 12 s on 16 vCPUs (AMD EPYC).", "r²SCAN single point with band energies (10 atoms, 180 k-points, bands at 118 k-points): 13 s on 16 vCPUs (AMD EPYC).", "r²SCAN single point with density of states (10 atoms, 108 k-points, 864-point k-mesh for the density of states): 20 s on 4 vCPUs (AMD EPYC).", "r²SCAN+SOC single point with density of states (10 atoms, 108 k-points, 864-point k-mesh for the density of states): 22 s on 16 vCPUs (AMD EPYC).", "Together these used 32 vCPU-minutes."]}}